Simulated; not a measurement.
{"formula": "La3Au7Ga4", "space_group": "C2/m", "property": "Bader charges", "method": {"name": "r²SCAN, with Bader's analysis of the density", "program": "our DFT code", "known_error": "In our tests on over 100 crystals, our DFT code's and VASP's mean charges of an element differed by 0.01 e in the median, and by about 0.3 e at most, in perchlorates, where our DFT code's match a calculation with all the electrons."}, "notes": ["Sites are numbered by element in the order of the structure's list, and are given only where an element's atoms differ by 0.05 e or more.", "A Bader charge is not an oxidation state: in a salt it's usually smaller, and in an alloy it also counts how the atoms share the space.", "Our own script averages the atoms' charges, and gives any maximum of the density on a bond between two like atoms of a non-metal or metalloid to those atoms.", "Electrons between the atoms, as in an electride, count as an atom's unless the density has a maximum there.", "The values leave out spin–orbit coupling."], "values": {"mean_charges_e": {"La": 1.63, "Au": -0.84, "Ga": 0.25}, "charges_of_unlike_sites_e": {"Au1": -0.69, "Au2": -0.9, "Au3": -1.04, "Au4": -0.66, "Ga1": 0.18, "Ga2": 0.32}, "mean_basin_volumes_Å3": {"La": 21.4, "Au": 23.7, "Ga": 15.9}}, "structure": {"cell": {"a": 16.594, "b": 4.493, "c": 9.584, "beta": 124.88}, "sites": [["La", "2a", 0, 0, 0], ["La", "4i", 0.3151, 0, 0.3144], ["Au", "2c", 0, 0, 0.5], ["Au", "4i", 0.1384, 0, 0.8731], ["Au", "4i", 0.3236, 0, 0.6923], ["Au", "4i", 0.4979, 0, 0.2699], ["Ga", "4i", 0.1298, 0, 0.4111], ["Ga", "4i", 0.3253, 0, 0.9647]], "relaxed_in": "r²SCAN", "starting_structure": "a calculated one from the Alexandria database"}, "ground_state": {"method": "r²SCAN", "program": "our DFT code", "energy_above_hull_meV_per_atom": 51, "magnetic_order": "none"}, "run_times": {"this_property": ["Our DFT code, r²SCAN single point with Bader charges (14 atoms, 324 k-points): 22 s on 16 vCPUs (AMD EPYC)."]}}